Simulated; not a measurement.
{"material": "amorphous Si₈₁Al₁₉ oxide", "family": "silicate glasses and oxynitrides", "design": {"base": "Si", "second": "Al", "second_percent": 19, "third": null, "third_percent": 0, "fourth": null, "fourth_percent": 0, "nitrogen": 0}, "nominal_atomic_percent": {"Al": 6.54, "O": 65.58, "Si": 27.88}, "method": "One cell of this glass, which learned potentials quenched from the melt and DFT then relaxed. One cell's values scatter about the glass's. Springs kept the hot anions from pairing. So fast a quench leaves more disorder than a real glass has, and the composition may really crystallise or unmix. VASP then calculated the cells in r²SCAN+rVV10 at one k-point, without spin. A cell counts as relaxed if no force is over 0.15 eV/Å. A learned potential proposes how the ions follow a strain or a field, and directions in which it slides are pinned. That can leave one cell's modulus a fifth too high. The moduli are Voigt's averages, an upper bound. Neighbours are counted within 1.32 times the cation's usual distance to its three nearest anions, and their means are over the cations. The mean bond length averages each kind of bond's median. The formation energy is from the elements' crystals and molecules, whose runs had their own cutoff and k-meshes, with no correction. The electrons' responses are plain r²SCAN's. The spectrum is of independent electrons on a finer mesh, with the empty bands raised by HSE06's shift. Tauc's line is fitted where α is 30,000 to 200,000 per cm, and no gap is given where it ends well below the cells' lowest transitions. The index is at 633 nm, from ε∞ in a finite field, with that spectrum's dispersion.", "check_against_measurements": {"summary": "Against measurements on dense films and bulk glasses of oxides and oxynitrides, this method's mean error, and its root-mean-square error in a change, were: density 1% low and 5% (45 cases); Young's modulus 18% low and 21% (29 cases); index 1% high and 3% (34 cases); dielectric constant κ 3% low and 37% (76 cases); Tauc gap 13% low and 23% (31 cases, and 1 with no value). Over amorphous materials of all sorts, they were 1% high and 2% for 50 bond lengths, and 1% high and 13% for 53 coordination numbers. No formation energy or thermal conductivity was compared.", "properties": {"density": {"bar": "met", "least_change_taken_as_resolved": "12%"}, "Young's modulus": {"bar": "missed, with an error in a change of 21% (23% among films), against a bar of 11% and 64% for predicting no change", "least_change_taken_as_resolved": "26%"}, "refractive index": {"bar": "missed, with an error in a change of 4.1% among films, against a bar of 3.5% and 19% for predicting no change", "least_change_taken_as_resolved": "7%"}, "dielectric constant κ": {"bar": "missed, with an error in a change of 37% (45% among films), against a bar of 15% and 90% for predicting no change", "least_change_taken_as_resolved": "45%"}, "Tauc gap": {"bar": "missed, with an error in a change of 23%, against a bar of 9% and 39% for predicting no change", "least_change_taken_as_resolved": "26%"}, "mean bond length": {"bar": "missed, with an error in a change of 2.7% among films, against a bar of 2% and 22% for predicting no change", "least_change_taken_as_resolved": "4%"}, "mean coordination number": {"bar": "missed, with an error in a change of 13% (15% among films), against a bar of 10% and 69% for predicting no change", "least_change_taken_as_resolved": "17%"}}}, "atoms_in_the_cell": {"Al": 6, "O": 65, "Si": 28}, "density_g_per_cm3": 2.262, "youngs_modulus_gpa": 73.732, "mean_coordination": 4.0, "mean_bond_length_angstrom": 1.641, "formation_energy_ev_per_atom": -2.967, "static_dielectric_constant": 4.111, "refractive_index": 1.479, "tauc_gap_ev": 7.151, "bulk_modulus_gpa": 49.645, "shear_modulus_gpa": 29.435, "electronic_dielectric_constant": 2.163, "hse06_gap_between_levels_at_gamma_ev": 6.24, "failures": [], "structure_from_the_learned_potential": {"cubic_cell_side_angstrom": 11.371, "positions_angstrom": {"Al": [[6.128, 3.301, 0.857], [9.266, 11.122, 0.853], [10.499, 11.254, 7.112], [8.826, 8.659, 0.025], [0.868, 0.885, 0.683], [6.116, 6.372, 6.531]], "O": [[3.492, 9.284, 1.438], [3.733, 2.602, 3.446], [1.907, 10.653, 9.274], [3.286, 6.666, 0.91], [8.389, 0.684, 1.945], [9.396, 3.021, 2.738], [4.069, 1.677, 9.338], [2.008, 1.554, 7.889], [10.632, 0.725, 3.188], [1.261, 8.496, 5.343], [8.647, 0.802, 9.418], [5.917, 2.101, 11.047], [3.931, 5.287, 3.075], [6.973, 1.517, 6.641], [4.384, 1.788, 6.734], [1.085, 8.071, 1.224], [4.17, 9.439, 8.523], [6.668, 6.154, 4.902], [5.982, 8.047, 7.035], [1.512, 4.158, 3.215], [7.12, 5.535, 7.696], [11.179, 10.702, 5.653], [6.181, 0.1, 9.368], [10.429, 0.84, 0.006], [2.644, 8.433, 10.462], [9.995, 4.79, 0.765], [0.893, 2.083, 4.738], [4.656, 5.447, 6.413], [1.794, 8.428, 7.972], [1.373, 1.655, 2.128], [9.56, 1.285, 6.826], [11.154, 0.845, 8.809], [7.868, 9.631, 8.668], [6.056, 9.605, 1.807], [8.371, 1.232, 4.475], [2.199, 6.29, 6.625], [9.862, 3.039, 10.039], [9.252, 6.024, 4.879], [8.946, 7.39, 7.818], [5.522, 7.059, 2.161], [8.75, 5.42, 9.778], [3.66, 8.607, 6.117], [9.962, 9.472, 1.172], [8.111, 10.363, 11.1], [9.756, 8.302, 10.045], [5.53, 1.022, 4.555], [4.589, 11.121, 11.285], [4.453, 0.283, 2.382], [2.592, 4.119, 5.28], [0.872, 10.598, 1.104], [11.191, 4.413, 5.391], [7.57, 7.748, 0.672], [10.294, 9.771, 7.923], [8.653, 3.486, 5.64], [7.753, 7.868, 3.258], [5.179, 4.746, 0.822], [1.618, 11.01, 3.964], [6.081, 2.495, 2.391], [7.909, 3.782, 0.533], [11.29, 9.216, 3.32], [3.117, 3.871, 7.83], [8.074, 5.338, 2.709], [1.522, 1.523, 10.599], [5.39, 10.66, 6.54], [9.736, 5.028, 7.395]], "Si": [[0.662, 9.83, 4.636], [9.163, 4.288, 10.806], [8.39, 1.903, 5.947], [6.721, 8.106, 1.991], [1.433, 0.797, 9.186], [8.582, 5.857, 8.189], [2.661, 9.231, 9.074], [5.15, 0.936, 10.305], [2.632, 8.129, 0.671], [5.007, 1.593, 3.158], [3.109, 4.051, 3.58], [0.18, 9.316, 1.735], [3.193, 5.004, 6.652], [9.275, 8.756, 8.577], [7.915, 6.394, 3.986], [4.882, 9.186, 7.051], [7.644, 10.907, 9.592], [4.513, 5.92, 1.67], [10.027, 1.444, 9.877], [9.65, 4.75, 5.815], [0.998, 3.674, 4.683], [3.469, 2.274, 7.952], [9.167, 1.432, 3.117], [0.858, 1.003, 3.501], [4.672, 10.403, 1.389], [5.574, 0.847, 6.145], [2.238, 7.932, 6.497], [8.887, 4.27, 1.874]]}}, "structure_relaxed_by_dft": {"cubic_cell_side_angstrom": 11.343, "positions_angstrom": {"Al": [[6.122, 3.289, 0.86], [9.236, 11.095, 0.848], [10.487, 11.255, 7.099], [8.8, 8.635, 0.013], [0.862, 0.894, 0.676], [6.101, 6.341, 6.511]], "O": [[3.466, 9.262, 1.456], [3.733, 2.594, 3.439], [1.906, 10.626, 9.273], [3.276, 6.641, 0.925], [8.355, 0.687, 1.934], [9.389, 3.013, 2.74], [4.035, 1.667, 9.32], [1.993, 1.527, 7.847], [10.615, 0.713, 3.156], [1.246, 8.474, 5.327], [8.613, 0.81, 9.388], [5.892, 2.081, 11.033], [3.932, 5.282, 3.092], [6.961, 1.51, 6.641], [4.374, 1.784, 6.718], [1.069, 8.043, 1.228], [4.161, 9.407, 8.507], [6.647, 6.124, 4.883], [5.971, 8.011, 7.017], [1.507, 4.149, 3.199], [7.108, 5.505, 7.67], [11.171, 10.707, 5.642], [6.151, 0.099, 9.333], [10.394, 0.842, 0.004], [2.643, 8.4, 10.447], [9.989, 4.776, 0.767], [0.893, 2.067, 4.724], [4.639, 5.425, 6.409], [1.784, 8.408, 7.957], [1.39, 1.655, 2.116], [9.552, 1.318, 6.826], [11.121, 0.828, 8.783], [7.846, 9.609, 8.626], [6.038, 9.586, 1.794], [8.372, 1.223, 4.477], [2.179, 6.269, 6.605], [9.845, 3.041, 10.003], [9.235, 6.028, 4.879], [8.93, 7.371, 7.779], [5.517, 7.041, 2.174], [8.729, 5.424, 9.764], [3.648, 8.577, 6.104], [9.927, 9.448, 1.161], [8.086, 10.335, 11.062], [9.735, 8.288, 10.006], [5.527, 1.01, 4.548], [4.554, 11.076, 11.247], [4.446, 0.296, 2.367], [2.586, 4.103, 5.268], [0.862, 10.579, 1.089], [11.16, 4.395, 5.373], [7.556, 7.718, 0.673], [10.272, 9.763, 7.889], [8.61, 3.496, 5.621], [7.742, 7.866, 3.261], [5.175, 4.731, 0.829], [1.635, 10.972, 3.944], [6.097, 2.5, 2.403], [7.899, 3.766, 0.533], [11.245, 9.208, 3.311], [3.082, 3.855, 7.815], [8.07, 5.335, 2.701], [1.5, 1.545, 10.563], [5.384, 10.626, 6.529], [9.726, 5.01, 7.387]], "Si": [[0.658, 9.813, 4.624], [9.152, 4.286, 10.779], [8.371, 1.912, 5.941], [6.709, 8.093, 1.99], [1.426, 0.793, 9.162], [8.566, 5.843, 8.171], [2.652, 9.204, 9.065], [5.122, 0.925, 10.281], [2.619, 8.101, 0.685], [5.013, 1.593, 3.153], [3.105, 4.039, 3.569], [0.169, 9.297, 1.725], [3.174, 4.986, 6.641], [9.258, 8.741, 8.535], [7.899, 6.387, 3.978], [4.874, 9.156, 7.037], [7.616, 10.881, 9.557], [4.509, 5.905, 1.68], [9.998, 1.444, 9.846], [9.625, 4.745, 5.803], [0.994, 3.657, 4.666], [3.446, 2.261, 7.928], [9.148, 1.423, 3.108], [0.869, 0.993, 3.481], [4.649, 10.376, 1.387], [5.565, 0.841, 6.136], [2.22, 7.91, 6.48], [8.877, 4.258, 1.874]]}}, "run_times": ["melt and quench on the learned potential PET-MAD-S 1.6, 2 runs (96 to 99 atoms): 3,146 to 7,463 s each on 4 vCPUs (AMD EPYC, Intel Xeon).", "r²SCAN+rVV10 relaxation in VASP, 6 runs (96 to 104 atoms): 223 to 570 s each on 16 vCPUs (AMD EPYC, Intel Xeon).", "r²SCAN response to a field in VASP, 4 runs (96 to 104 atoms): 794 to 1,587 s each on 16 vCPUs (AMD EPYC, Intel Xeon).", "r²SCAN+rVV10 force constants in VASP, 4 runs (96 to 104 atoms): 397 to 493 s each on 16 vCPUs (AMD EPYC, Intel Xeon).", "r²SCAN+rVV10 elastic constants in VASP, 6 runs (96 to 104 atoms): 778 to 1,236 s each on 16 vCPUs (AMD EPYC, Intel Xeon).", "HSE06 levels in VASP, 4 runs (96 to 104 atoms): 113 to 127 s each on 16 vCPUs (AMD EPYC, Intel Xeon).", "r²SCAN optical spectrum in VASP, 4 runs (96 to 104 atoms): 377 to 621 s each on 16 vCPUs (AMD EPYC, Intel Xeon).", "r²SCAN response to a field in VASP (again, by damped steps, as the Born charges had missed their sum rule), 3 runs (96 to 104 atoms): 963 to 1,888 s each on 16 vCPUs (AMD EPYC, Intel Xeon).", "melt and quench on the learned potential PET-MAD-S 1.6 (with VASP's single points, to correct its pressure), 4 runs (96 to 104 atoms): 5,120 to 9,640 s each on 4 vCPUs (AMD EPYC)."]}